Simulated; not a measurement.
{"formula": "MnInWO6", "space_group": "P4_2nm", "property": "magnetocrystalline anisotropy and orbital moments", "method": {"name": "r²SCAN with spin–orbit coupling, in the projected form, by second variation, without the spins' canting", "program": "dft", "known_error": "Our tests hardly cover such a crystal, and so don't give its error. r²SCAN has no unique form for spins that can tilt. On 60 random magnets with small cells, in the DFT code but with older PAW data and coarser k-meshes, the spin–orbit part in its multicollinear form, which we trust less, differed from the projected form's by a median of 21%, and had the other sign for 6."}, "notes": ["With so heavy an element, second variation can be a third off a self-consistent result.", "The anisotropy is for 0 K, and includes the dipolar energy. We haven't tested the orbital moments against measurements.", "An element's sites are numbered as they come in the structure.", "The remaining notes are on the crystal's structure and ground state.", "In our tests on oxides, the gap in r²SCAN with a U missed measured ones by 0.5 eV on average, and was about as often too wide as too narrow.", "r²SCAN+U can choose the wrong magnetic order, or give one to a crystal that really has none."], "caution": "Some of these results are doubtful; see the notes after them.", "structure": {"cell": {"a": 4.771, "c": 9.17}, "sites": [["Mn", "2a", 0, 0, 0], ["In", "2a", 0, 0, 0.3316], ["W", "2a", 0, 0, 0.6652], ["O", "4c", 0.1807, 0.1807, 0.8342], ["O", "4c", 0.1936, 0.1936, 0.5222], ["O", "4c", 0.209, 0.209, 0.1587]], "relaxed_in": "r²SCAN+U (U = 1.7 eV on Mn and 3 eV on W)", "starting_structure": "a calculated one from the Alexandria database"}, "values": {"anisotropy_constant_MJ_per_m3": -0.42, "anisotropy_energy_meV_per_magnetic_atom": -0.27, "easy_plane_at_right_angles_to": "c", "direction_is_clear_of_the_known_error": null, "field_that_turns_it_out_of_the_plane_T": 2.3, "spin_magnetisation_T": 0.45, "orbital_moments_μB": {"spins along c": {"Mn": -0.006, "W": -0.009}, "spins along a": {"Mn": -0.017, "W": -0.013}}}, "ground_state": {"method": "r²SCAN+U", "program": "dft", "energy_above_hull_meV_per_atom": 59, "magnetic_order": "ferromagnetic"}, "notes_on_the_results": {"notes": ["These values may be far off, even in sign, since it is an insulator whose Mn has 4 of one spin's d orbitals, and none of the other's, over 80% full.", "Spin–orbit coupling is added to the collinear state by second variation. In r²SCAN the spin moments within atomic spheres are Mn 3.32, W 0.05, O2 0.04 μB. This calculation leaves out the U, so its moments and gap differ from the ground state's. Without spin–orbit coupling, and on a rough k-mesh, the gap is about 0.6 eV.", "The spins come out lying in the plane at right angles to c. Along c they cost 0.271 meV per magnetic atom more, so K = −0.42 MJ/m³. In our tests on insulators semilocal functionals have missed by as much as this K, so which direction is easiest is in some doubt.", "In meV per magnetic atom, the energy along a less that along c is made of −0.264 from spin–orbit coupling in second variation and −0.007 from the dipolar fields between the atoms (without a sample's shape). Half the change in each element's spin–orbit energy is Mn −0.342, In +0.002, W +0.071, O +0.009. That splits what two elements cause together equally between them, and would add up to the first part if second order were exact.", "Orbital moments are means over a site's atoms, projected on orthogonalised (Löwdin) atomic orbitals, in second variation, and positive where parallel to the atom's spin.", "As a magnet it has no easy axis, and so no magnetic hardness.", "The dipolar part is summed over the spin density of the run without spin–orbit coupling. It leaves out each atom's field on itself, taking an atom to be all the points that lie nearest to it. With touching spheres as the atoms, it would be −0.014 meV per magnetic atom, in place of −0.007.", "In its projected form, r²SCAN sees the spin density only along the direction that is being tested, so a tilt of the spins away from that direction has no exchange field. Symmetry lets the spins cant when they lie along some of these directions. The projected form leaves out the energy of that canting, which can exceed the whole anisotropy, and reverse its sign. Second variation in the multicollinear form, which includes canting but can also give an ion a false anisotropy, above all one of spin ½, would make the whole energy along a less that along c −0.227 meV per magnetic atom, in place of −0.271.", "The finest k-mesh has 512 points, with a smearing of 0.05 eV. The directions are compared by their free energies at that smearing. The PAW data and the cutoff, of 594 eV, are the defaults of the DFT code."]}, "run_times": {"this_property": ["r²SCAN single point (18 atoms, 64 k-points, spin-polarised): 27 s on 4 vCPUs (Intel Xeon).", "NumPy and SciPy, dipolar sum over the spin density: 13 s on 4 vCPUs (Intel Xeon).", "r²SCAN single point with force-theorem magnetic anisotropy, continued from the converged state, 3 runs (18 atoms, 64 k-points, spin-polarised): from 80 s to 4.6 min (512-point k-mesh for the non-self-consistent bands) on 4 vCPUs (Intel Xeon), summing to 9.2 min.", "Together these used 39 vCPU-minutes."]}}